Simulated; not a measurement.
{"property": "capture of carriers at a defect's level", "host": "4H-SiC", "formula": "SiC", "space_group": "P6_3mc", "defect": "an interstitial Ir", "symbol": "Ir_i", "level": "(0/-1)", "series": ["Capture at the levels of Ir_i in 4H-SiC", "Capture at the (0/-1) level of Ir_i in 4H-SiC, alone and with a neighbouring defect", "Capture at the (0/-1) level of interstitials in 4H-SiC", "Capture at the (0/-1) level of interstitial Ir, in several hosts"], "method": "Every value is calculated by DFT, and not measured, in our plane-wave PAW DFT code. Each is under its method's name: the screened hybrid HSE06; DD-r²SCAN, which is r²SCAN with a share of 1/ε∞ = 0.151 of unscreened exact exchange; the middle-range hybrid HISS; or plain r²SCAN, whose gap is too narrow. The cell has 160 sites, on r²SCAN's lattice, with a shifted 2×2×2 k-mesh and smooth cutoffs centred on 390 eV (HSE06 and HISS) and 570 eV (DD-r²SCAN and r²SCAN). Each charge's start came from a search of many sites, shapes and spins in r²SCAN and HSE06. HSE06 relaxed those starts. To find two states that a downhill path joins, one charge's structure is then given the other charge and relaxed. Each method relaxed both states at those spins, and followed each along the line through the minima, with closed shells kept unpolarised. Lower electronic states were searched for at both minima's structures, and not at the other points. The points take a looser SCF tolerance than the default, which moved a test's energy by under 0.2 meV. Where the carrier leaves its orbital on the defect, the difference of the two curves is extended as a straight line. Levels have Kumagai and Oba's correction (Phys. Rev. B 89, 195205), and count from that method's own band edges. The ions beyond the cell are added, as a second vibration that a point charge displaces, to the relaxation energies, Huang–Rhys factors, light, barriers and cross-sections. Cross-sections follow Alkauskas, Yan and Van de Walle (Phys. Rev. B 90, 075202), on each method's anharmonic curves. All take HSE06's electron–phonon coupling with the bands within 26 meV of the edge, uncorrected for the cell's charge, and a point charge's Sommerfeld factor at HSE06's harmonic mean mass. That analysis is by our own code. There is no spin–orbit coupling, dispersion term, vibrational entropy or narrowing of the gap by vibrations.", "lab_check": {"result": "This kind missed most of the marks that were set before it was compared with measurements. Only its levels passed. The figures are HSE06's, mostly for Si, Ge and GaN, and no gate oxide or silicon nitride was checked.", "levels": "Passed in HSE06 and DD-r²SCAN, and missed in the other two. 55 of 57 were found, and missed by 0.13 eV on average (10% of the gap), and by up to 0.67. DD-r²SCAN's missed by 0.13, HISS's by 0.18 and r²SCAN's by 0.28. Differences within a host missed by 0.14 eV, which is 90% of their mean size, though those over 0.2 eV had the right sign in 93% of pairs. The only three in oxides (Ga₂O₃ and ZnO) were all about 0.4 eV too shallow (34 to 71% of their depth). HSE06's gaps of GaN and AlN are 8% too narrow, and the other hybrids' 5 to 16% too wide. Oxides' gaps may be further off.", "relaxation_energies": "Missed. 20 were too large by 0.17 eV on average (53% of the measured mean), as an offset and not a factor, and the other hybrids' were larger still. In GaN about 0.07 eV of that comes from how the measured ones are defined. Changes within a host were good to 28%, and those over 0.1 eV had the right sign in 96% of pairs. Ten phonon energies were 37% too low, largely as they leave out the ions beyond the cell.", "light": "Missed. All 16 energies were too low, by 0.45 eV on average (17%; DD-r²SCAN's missed by 12% and HISS's by 11%) and by up to 1.3 in ZnO, though changes over 0.2 eV within a host all had the right sign. Ten widths in GaN were within 11% on average, but their order was unreliable.", "cross_sections": "Missed badly. 30 of 44 got a value. The 16 that release under three times their relaxation energy were off by a median factor of 10, and by up to 10⁵. The other 14 were off by a median factor of about 6,000, and by up to 10¹⁰ or more, nearly all too low, as were all 7 at attractive centres.", "barriers": "Missed. The cross-sections' own had a value for only 11, which missed by 0.02 eV on average, or as much as their size. Of the 16 classical barriers on the curves, 8 were under 0.1 eV, and the rest were 0.12 to 2.3 eV. So a high barrier or a small cross-section here doesn't show that the real capture is slow."}, "known_error": "A random sample, of 69 levels of 25 defects, was repeated in HSE06 in a cell about twice as large, at one k-point. In gaps over 2 eV the levels moved by 0.3% of the gap on average, the relaxation energies by 1.5% of their mean and the barriers by 5% of theirs. In narrower gaps those were 1.3%, 7% and 27%, the last mostly in a few cases. Cross-sections typically moved under twofold, but at worst by over 10⁵ (in Ge). By the later, fuller set of those repeats, about one in nine distances between the minima, and one in seven Huang–Rhys factors, moved by 10% or more. Searching 26 crossings in all coordinates changed their barriers by about 20% of their mean, and lowered 5 by over 0.1 eV. In a small cell, VASP's HSE06 repeated 172 sums of the two relaxation energies to 0.3% of their mean in the wider gaps, and to 0.5% in the narrower. In one more it ended in another electronic state, and was 55% higher. A barrier that rests on an extended curve is rough. Searching 47 defects again, with three times the random moves, found a state that was over 0.1 eV lower at 5 of their 154 stable charges (3%), all in oxides.", "definitions": "Q is the mass-weighted distance along the straight line from the higher charge's minimum (x = 0) to the lower's (x = 1). A charge's relaxation energy is its energy at the other's structure above its own minimum. Its phonon energy is from the cell's curvature along Q about that minimum, and its Huang–Rhys factor counts the phonons in its relaxation. A barrier on the curves is the least classical energy at which the two states meet, with the carrier at its band's edge. Tunnelling or a crossing off the line can make a real activation energy far lower, and a repulsive centre's field adds to it. Marcus's is (released − λ)²/4λ, for the mean relaxation energy λ, where the two are within twofold. A capture is inverted if it releases more than the final charge's relaxation energy. Light's energies are vertical ones, between the level and that band's edge. They're given where they lie in the gap and both charges keep the carrier on the defect, and don't show that it glows. A width is at half height, for a Gaussian. It takes one vibration along the line for all those in the cell, and so is narrower than they would give wherever soft and stiff ones both take part. A cross-section is for direct capture by many phonons alone, into one final structure, and is the coefficient over √(3kT/m), with the density-of-states mass. It leaves out capture through excited or hydrogen-like states, other vibrations, Auger capture and light, so a real one can be far larger. The carrier is taken to be in its band, though many oxides trap holes by themselves. A host's atom between the sites, with an empty site beside it, has sometimes just swung aside by about 1 Å, with its bonds whole. A small v is a vacancy.", "band_gap_eV": {"HSE06": 3.14, "DD-r²SCAN": 3.5, "HISS": 3.68, "r²SCAN": 2.61}, "level_above_valence_band_eV": {"HSE06": 1.98, "DD-r²SCAN": 2.14, "HISS": 2.33, "r²SCAN": 1.61}, "distance_between_the_minima_u½Å": {"HSE06": 2.48, "DD-r²SCAN": 2.47, "HISS": 3.2, "r²SCAN": 2.28}, "longest_move_of_an_atom_Å": {"HSE06": 0.18, "DD-r²SCAN": 0.18, "HISS": 0.27, "r²SCAN": 0.16}, "part_of_each_relaxation_energy_from_ions_beyond_the_cell_eV": 0.09, "states": [{"charge": 0, "net_spin_μB": 1, "structure_in_HSE06": "One Ir lies between the sites, with 3 C at 1.93 to 2.15 Å and 5 Si at 2.14 to 2.60 Å. Of the host's other atoms, these have drawn apart: Si–C from 1.88 to 2.87 Å.", "relaxation_energy_eV": {"HSE06": 0.52, "DD-r²SCAN": 0.53, "HISS": 0.66, "r²SCAN": 0.45}, "phonon_energy_meV": {"HSE06": 27, "DD-r²SCAN": 27, "HISS": 28, "r²SCAN": 27}, "Huang_Rhys_factor": {"HSE06": 17.0, "DD-r²SCAN": 17.0, "HISS": 22.0, "r²SCAN": 14.0}}, {"charge": -1, "net_spin_μB": 0, "structure_in_HSE06": "One Ir lies between the sites, with 3 C at 1.99 to 2.20 Å and 5 Si at 2.13 to 2.50 Å. Of the host's other atoms, these have drawn apart: Si–C from 1.88 to 2.93 Å.", "relaxation_energy_eV": {"HSE06": 0.55, "DD-r²SCAN": 0.58, "HISS": 0.67, "r²SCAN": 0.49}, "phonon_energy_meV": {"HSE06": 28, "DD-r²SCAN": 28, "HISS": 25, "r²SCAN": 27}, "Huang_Rhys_factor": {"HSE06": 18.0, "DD-r²SCAN": 18.0, "HISS": 24.0, "r²SCAN": 15.0}}], "electron_capture": {"reaction": "Ir_i(0) + e⁻ → Ir_i(-1)", "centre": "neutral", "energy_released_eV": {"HSE06": 1.16, "DD-r²SCAN": 1.36, "HISS": 1.35, "r²SCAN": 1.0}, "Marcus's_barrier_eV": {"HSE06": 0.18, "DD-r²SCAN": 0.3, "HISS": 0.17, "r²SCAN": 0.15}, "emitted_light_eV": {"HSE06": 0.61, "DD-r²SCAN": 0.78, "HISS": 0.67, "r²SCAN": 0.51}, "its_width_at_0_K_eV": {"HSE06": 0.34, "DD-r²SCAN": 0.34, "HISS": 0.34, "r²SCAN": 0.33}, "absorbed_light_that_frees_the_carrier_eV": {"HSE06": 1.68, "DD-r²SCAN": 1.89, "HISS": 2.01, "r²SCAN": 1.45}, "direct_multiphonon_cross_section_at_300_K_cm²": {"HSE06": 2.4e-17, "DD-r²SCAN": 2.4e-18, "HISS": 1.3e-17, "r²SCAN": 6.7e-17}, "its_range_among_the_hybrids_in_decades": 1.0, "in_HSE06": {"coupling_eV_per_u½Å": 0.016, "coupling_taken_at": "Ir_i(-1)", "Sommerfeld_factor_at_300_K": 1.0, "coefficient_at_300_K_cm³_per_s": 4.7e-10, "cross_section_cm²": {"150 K": 1.7e-17, "450 K": 3.7e-17}, "its_activation_energy_near_300_K_eV": 0.02}}, "hole_capture": {"reaction": "Ir_i(-1) + h⁺ → Ir_i(0)", "centre": "attractive", "energy_released_eV": {"HSE06": 1.98, "DD-r²SCAN": 2.14, "HISS": 2.33, "r²SCAN": 1.61}, "barrier_rests_on_an_extended_curve_in": "HSE06, DD-r²SCAN and r²SCAN", "barrier_on_the_curves_eV": {"HISS": "not found, as too few points count"}, "Marcus's_barrier_eV": {"HSE06": 0.97, "DD-r²SCAN": 1.15, "HISS": 1.03, "r²SCAN": 0.69}, "emitted_light_eV": {"HSE06": 1.46, "DD-r²SCAN": 1.62, "HISS": 1.67, "r²SCAN": 1.16}, "its_width_at_0_K_eV": {"HSE06": 0.31, "DD-r²SCAN": 0.32, "HISS": 0.31, "r²SCAN": 0.3}, "absorbed_light_that_frees_the_carrier_eV": {"HSE06": 2.53, "DD-r²SCAN": 2.72, "HISS": 3.01, "r²SCAN": 2.1}, "doubts_on_the_cross_section": "In HSE06 the capture releases over three times its relaxation energy, where one vibration gives far too little, and other routes usually take over. An attractive centre often captures much faster through its hydrogen-like states.", "direct_multiphonon_cross_section_at_300_K_cm²": {"HSE06": 1.6e-22, "DD-r²SCAN": 5.7e-24, "r²SCAN": 4.8e-20}, "its_range_among_the_hybrids_in_decades": 1.4, "in_HSE06": {"coupling_eV_per_u½Å": 0.023, "coupling_taken_at": "Ir_i(0)", "Sommerfeld_factor_at_300_K": 13.0, "coefficient_at_300_K_cm³_per_s": 1.5e-15, "cross_section_cm²": {"150 K": 7.9e-23, "450 K": 5.1e-22}, "its_activation_energy_near_300_K_eV": 0.05}}, "agreement_between_methods": {"the_level_lies": {"in the gap's upper half": "HSE06, DD-r²SCAN, HISS and r²SCAN"}, "the_lower_barrier_on_the_curves_is": {"the electron's": "HSE06, DD-r²SCAN and r²SCAN"}, "the_electron's_capture_is": {"inverted": "HSE06, DD-r²SCAN, HISS and r²SCAN"}, "the_hole's_capture_is": {"inverted": "HSE06, DD-r²SCAN, HISS and r²SCAN"}, "range_of_λ_among_the_hybrids_as_percent_of_its_mean": 23}, "atoms_in_HSE06": {"orbital_that_takes_the_carrier": "By Löwdin's projections at x = 0.5 and one k-point, which can make like atoms differ, it has 30% on C1 (mostly p), 23% on Ir1 (mostly d), 7% on C3 (mostly p) and 5% on Si3 (mostly p), and 4% on the half of the atoms that is furthest from the defect.", "bonds_and_near_distances_that_change_most_Å_from_0_to_-1": ["Si3–C2 2.019 → 2.284", "Si2–C1 2.072 → 1.885", "Si3–Ir1 2.323 → 2.216", "C1–Ir1 1.926 → 2.028", "Si4–Ir1 2.596 → 2.497", "Si2–Ir1 2.198 → 2.271"], "columns": "atom | place at x = 0, in Å from the defect's middle | move to x = 1, in Å | moments at x = 0 and 1, in μB | Bader charges likewise", "nearest_atoms": ["Ir1 | 0.00 0.00 0.00 | 0.14 0.02 0.02 | 0.27 0.00 | -1.15 -1.35", "C1 | -1.86 0.51 -0.04 | 0.00 -0.10 0.02 | 0.28 0.00 | -2.06 -2.46", "C2 | 1.93 0.71 0.11 | 0.00 0.18 -0.01 | 0.01 0.00 | -2.55 -2.38", "Si1 | 0.47 1.87 0.93 | 0.01 0.06 -0.01 | 0.02 0.00 | 2.67 2.65", "C3 | 0.19 -2.14 0.09 | -0.08 -0.04 0.00 | 0.05 0.00 | -2.56 -2.63", "Si2 | -1.53 -1.32 0.87 | -0.04 0.06 -0.07 | 0.04 0.00 | 2.78 2.84", "Si3 | 1.83 -1.18 0.82 | -0.08 -0.09 0.01 | 0.03 0.00 | 2.79 2.69", "Si4 | 1.74 0.68 -1.80 | -0.02 0.03 0.02 | 0.00 0.00 | 2.82 2.82"]}, "curves_in_HSE06": {"columns": "x | Q in u½Å | the cell's energy in eV above its own minimum, of Ir_i(0) | of Ir_i(-1). Brackets mark a point that the curve leaves out, as one charge's electrons are changing their state there or before it, and a dash one that wasn't obtained.", "points": ["-1.71 | -4.23 | 2.655 | 4.091", "-1.34 | -3.34 | 1.451 | 2.773", "-0.96 | -2.38 | 0.650 | 1.799", "-0.54 | -1.33 | 0.177 | 1.065", "0.00 | 0.00 | 0.000 | 0.464", "0.25 | 0.62 | 0.031 | 0.270", "0.50 | 1.24 | 0.119 | 0.126", "0.75 | 1.86 | 0.255 | 0.033", "1.00 | 2.48 | 0.429 | 0.000", "1.52 | 3.78 | (0.765) | 0.172", "1.95 | 4.85 | – | 0.637", "2.36 | 5.87 | – | 1.435", "2.77 | 6.86 | – | 2.638"]}, "host_crystal": {"primitive_cell_Å": ["3.0779 0.0000 0.0000", "-1.5390 2.6655 0.0000", "0.0000 0.0000 10.0772"], "supercell_matrix": [[0, 4, 0], [2, -1, -1], [-5, -2, 0]], "nearest_image_Å": 12.3, "means_over_directions_in_r²SCAN": {"optical_permittivity": 6.64, "static_permittivity": 10.0, "mean_longitudinal_optical_phonon_meV": 121}, "masses_of_one_band_and_valley_in_HSE06": {"electron": {"density_of_states": 0.35, "harmonic_mean": 0.34}, "hole": {"density_of_states": 1.6, "harmonic_mean": 0.68}}}, "run_times": ["HSE06 relaxation and search for lower electronic states in our DFT code, 3 runs (161 atoms): 23 to 27 s each on one H100.", "HSE06 in our DFT code: both charges' relaxations, the points of both curves, and the searches for lower electronic states (161 atoms): 161 s on one H100.", "HSE06 relaxation of the perfect supercell, and band edges in the primitive cell, in our DFT code (160 atoms): 12 s on one H200.", "HSE06 electron–phonon couplings with the band edges in our DFT code (161 atoms): 111 s on one H100.", "DD-r²SCAN in our DFT code: both charges' relaxations, the points of both curves, and the searches for lower electronic states (161 atoms): 304 s on one H100.", "DD-r²SCAN relaxation of the perfect supercell, and band edges in the primitive cell, in our DFT code (160 atoms): 17 s on one H200.", "HISS in our DFT code: both charges' relaxations, the points of both curves, and the searches for lower electronic states (161 atoms): 227 s on one H100.", "HISS relaxation of the perfect supercell, and band edges in the primitive cell, in our DFT code (160 atoms): 33 s on one H200.", "r²SCAN in our DFT code: both charges' relaxations, the points of both curves, and the searches for lower electronic states (161 atoms): 1,862 s on 32 vCPUs (AMD EPYC 9755).", "r²SCAN relaxation of the perfect supercell, and band edges in the primitive cell, in our DFT code (160 atoms): 28 s on 32 vCPUs (AMD EPYC)."]}